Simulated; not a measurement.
{"formula": "Cr4Si2O7Br2", "space_group": "Pc", "property": "altermagnetism and spin splitting", "method": {"name": "r²SCAN+U (U = 1 eV on Cr)", "program": "dft", "known_error": "Its classing of a given order agreed with a second analysis for all 137 antiferromagnets in our tests, and r²SCAN overstated the largest splitting by 40% in the one metal that we set against photoemission (Yang et al., arXiv:2405.12575)."}, "notes": ["These values belong to the calculated collinear order, which may well not be the real one, and another order would have others.", "The remaining notes are on the crystal's structure and ground state.", "In our tests on oxides, the gap in r²SCAN with a U missed measured ones by 0.5 eV on average, and was about as often too wide as too narrow.", "r²SCAN+U can choose the wrong magnetic order, or give one to a crystal that really has none."], "caution": "The crystal's structure or ground state is in some doubt; see the notes after the results.", "structure": {"cell": {"a": 6.471, "b": 12.863, "c": 10.512, "beta": 91.93}, "sites": [["Cr", "2a", 0, 0.038, 0], ["Cr", "2a", 0.0053, 0.2853, 0.4972], ["Cr", "2a", 0.3202, 0.1008, 0.3206], ["Cr", "2a", 0.3397, 0.36, 0.3004], ["Cr", "2a", 0.3888, 0.1308, 0.8195], ["Cr", "2a", 0.401, 0.3714, 0.8031], ["Cr", "2a", 0.7312, 0.2281, 0.9949], ["Cr", "2a", 0.7379, 0.4572, 0.6036], ["Si", "2a", 0.2405, 0.2584, 0.0662], ["Si", "2a", 0.2481, 0.4959, 0.5455], ["Si", "2a", 0.5098, 0.0052, 0.5597], ["Si", "2a", 0.5094, 0.2439, 0.5538], ["O", "2a", 0.0339, 0.195, 0.0258], ["O", "2a", 0.0393, 0.4307, 0.5662], ["O", "2a", 0.2137, 0.3834, 0.0974], ["O", "2a", 0.3117, 0.0243, 0.9587], ["O", "2a", 0.3121, 0.2777, 0.461], ["O", "2a", 0.3214, 0.4975, 0.3989], ["O", "2a", 0.3371, 0.2205, 0.2029], ["O", "2a", 0.4102, 0.2521, 0.952], ["O", "2a", 0.4319, 0.4529, 0.6413], ["O", "2a", 0.4507, -0.0053, 0.2069], ["O", "2a", 0.4519, 0.2437, 0.7016], ["O", "2a", 0.5534, 0.1234, 0.512], ["O", "2a", 0.6984, 0.0714, 0.0261], ["O", "2a", 0.7079, 0.3143, 0.5257], ["Br", "2a", 0.7498, 0.3641, 0.2106], ["Br", "2a", 0.8296, 0.387, 0.8672], ["Br", "2a", 0.9297, 0.126, 0.3514], ["Br", "2a", 0.9935, 0.1219, 0.6949]], "relaxed_in": "r²SCAN+U (U = 1 eV on Cr)", "starting_structure": "a calculated one from the Materials Project"}, "values": {"is_altermagnet": true, "largest_spin_moment_within_a_sphere_μB": 3.11, "wave_type": "d", "mean_splitting_in_the_top_1_eV_of_filled_states_eV": 0.004, "mean_splitting_in_the_bottom_1_eV_of_empty_states_eV": 0.002, "largest_splitting_in_those_filled_states_eV": 0.024, "is_clearly_below_other_sorts_of_order": false, "best_other_order_less_best_altermagnet_meV_per_magnetic_atom": null}, "ground_state": {"method": "r²SCAN+U", "program": "dft", "energy_above_hull_meV_per_atom": 55, "magnetic_order": "antiferromagnetic"}, "notes_on_the_results": {"notes": ["In the calculated order, spins are opposed in all of the Cr1–Cr7 pairs at 3.00 Å and in all of the Cr3–Cr5 pairs at 3.01 Å. An element's sites are numbered as they come in the structure. The real crystal's pattern can be another.", "It is an altermagnet, of d-wave type. No translation or inversion takes one spin's atoms to the other's, but a glide reflection does. So the two spins' bands are split, with a sign that changes across two surfaces through Γ. Of the orders that were searched, the best that isn't an altermagnet came out no higher than it. That compares the best order of each sort on the structure and k-points of the search's rougher runs, and so leaves out what each gains by relaxing. An order that alternates from cell to cell is no altermagnet. For each of the 7 distinct ways to double the cell, the one that is most like this order was also run, with no atom moved from this order's own relaxed structure. The lowest of those, which alternates across the (010) planes, lies 0.8 meV per Cr higher.", "The splittings leave out spin–orbit coupling, and are between each band and the same band of the other spin at its k-point. A mean splitting is over a mesh of 251 k-points that is skewed to keep off the planes where symmetry allows no splitting. The largest splitting found in the top 1 eV of the filled states is 0.024 eV, between −0.65 and −0.63 eV from the valence top, at a point near k = (0.02, 0.25, 0.3). Bands are paired in order of energy, which understates a splitting where they cross. Here k is in the reciprocal axes of the conventional cell.", "The remaining notes are on the crystal's structure and ground state.", "The lowest calculated mixture of competing phases rests on the fitted energy of Cr, with which that metal's compounds are usually off by 0.1 eV for each of its atoms, and seldom by over 0.3. Alloys and other metal-rich compounds of Cr are left out in r²SCAN+U, and one of them might lower the mixture."]}, "run_times": {"this_property": ["r²SCAN+U single point with band energies (60 atoms, 54 k-points, bands at 125 k-points, spin-polarised): 11 min on 16 vCPUs (Intel Xeon).", "r²SCAN+U single point, 8 runs (spin-polarised): from 2.9 min (60 atoms, 32 k-points) to 7.2 min (120 atoms, 16 k-points) on 16 vCPUs (Intel Xeon), summing to 36 min.", "Together these used 13 vCPU-hours."]}}